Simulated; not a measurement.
{"formula": "Ca2GdTaO6", "space_group": "Pc", "property": "relaxed structure and formation energy", "method": {"name": "r²SCAN", "program": "dft", "known_error": "On oxides and halides in our tests, it missed measured formation enthalpies by 0.07 eV per atom and volumes by 1% on average. Its competing phases and elements may have used any of our builds. Put on one zero, their energies agreed within 0.13 meV per atom in nine of ten, but about one magnetic run in fifty ended in another state."}, "notes": ["A learned potential took the relaxation's first steps, and DFT finished it. No distortion of lower symmetry was looked for, except any that an order of spins or orbitals brings, so the crystal may be unstable against one.", "The values with spin–orbit coupling rest on a further run, with no atom moved and the spins started along c. All the others leave it out.", "The hull is built from a list of measured and predicted phases of these elements, in the same method. Most of those were relaxed by a learned potential and then loosely by DFT, which in a few left the potential's cell as it was.", "In our tests the cohesive energies of 22 transition metals missed by 0.4 eV per atom on average, and a compound carries its elements' errors in proportion.", "A label such as Ca1 counts that element's sites, in the structure's order.", "In a wide-gap oxide of Ti, V, Nb, Ta, Mo or W, the gap in r²SCAN is typically 0 to 15% below the measured edge of absorption, by our tests.", "r²SCAN can choose the wrong magnetic order, or give one to a crystal that really has none."], "caution": "Some of these results are doubtful; see the notes after them.", "values": {"formation_energy_eV_per_atom": -3.433, "energy_above_hull_meV_per_atom": 4, "cohesive_energy_eV_per_atom": 6.75, "band_gap_eV": 4.61, "gap_is_direct": false, "least_direct_gap_eV": 4.72, "density_g_per_cm3": 6.49, "volume_Å3_per_atom": 13.16, "magnetic_order": "ferromagnetic", "kind_of_order_is_decided_in_this_method": false, "net_moment_μB_per_formula_unit": 7.0, "formation_energy_with_spin_orbit_eV_per_atom": -3.432, "band_gap_with_spin_orbit_eV": 4.58, "dimensions_of_bonding": 3, "is_polar": true, "nearest_neighbours_Å": {"Ta–O": 1.97, "Ca–O": 2.25, "Gd–O": 2.26}, "neighbours": {"Ca1": "8 O at 2.31 to 2.97 Å [1 more O at 3.42 Å]", "Ca2": "6 O at 2.25 to 2.34 Å [CaO₆ octahedron, angles 82 to 97°]", "Gd": "7 O at 2.26 to 2.76 Å [1 more O at 3.10 Å]", "Ta": "6 O at 1.97 to 2.02 Å [TaO₆ octahedron, angles 85 to 93°]", "O1 and O3": "1 Ta at 1.98 to 2.00 Å, 3 Ca (1 at 2.25 to 2.32 and 2 at 2.69 to 2.97 Å) and 1 Gd at 2.27 to 2.30 Å", "O2": "1 Ta at 1.97 Å, 2 Ca at 2.29 and 2.35 Å and 2 Gd at 2.71 and 2.76 Å", "O4, O5 and O6": "1 Ta at 1.99 to 2.02 Å, 2 Ca at 2.31 to 2.41 Å and 1 Gd at 2.26 to 2.47 Å"}, "shortest_distances_of_other_pairs_Å": {"Ca–Gd": 3.25, "Ca–Ca": 3.26, "Ca–Ta": 3.31, "Gd–Ta": 3.32}, "lowest_mixture_of_other_formulas": [{"formula": "Ca4Ta2O9", "space_group": "P2_1/c", "share_of_atoms": 0.75, "formation_energy_eV_per_atom": -3.342, "structure_is_from": "the Materials Project"}, {"formula": "Gd2O3", "space_group": "Ia-3", "share_of_atoms": 0.25, "formation_energy_eV_per_atom": -3.722, "structure_is_from": "the Materials Project"}], "energy_above_that_mixture_meV_per_atom": 4}, "structure": {"cell": {"a": 5.559, "b": 5.859, "c": 9.767, "beta": 124.21}, "sites": [["Ca", "2a", 0, 0.1966, 0], ["Ca", "2a", 0.2297, 0.245, 0.7458], ["Gd", "2a", 0.454, 0.3129, 0.4878], ["Ta", "2a", 0.7305, 0.246, 0.2459], ["O", "2a", 0.0863, 0.0756, 0.3067], ["O", "2a", 0.3915, 0.4276, 0.1957], ["O", "2a", 0.4989, 0.0436, 0.6716], ["O", "2a", 0.6214, 0.3119, 0.0183], ["O", "2a", 0.8259, 0.188, 0.4751], ["O", "2a", 0.9886, 0.477, 0.8251]], "relaxed_in": "r²SCAN", "before_relaxation": {"source": "a guess, made by putting other elements into another crystal's structure, and relaxing or resizing it with learned potentials", "space_group": "Pc", "cell": {"a": 5.574, "b": 5.86, "c": 9.806, "beta": 124.33}, "sites": [["Ca", "2a", 0, 0.1954, 0], ["Ca", "2a", 0.2297, 0.2448, 0.7469], ["Gd", "2a", 0.454, 0.3125, 0.4889], ["Ta", "2a", 0.7302, 0.2463, 0.2473], ["O", "2a", 0.0863, 0.074, 0.3105], ["O", "2a", 0.3908, 0.4269, 0.1971], ["O", "2a", 0.4986, 0.044, 0.6728], ["O", "2a", 0.6222, 0.3117, 0.0203], ["O", "2a", 0.8244, 0.1882, 0.4764], ["O", "2a", 0.9894, 0.4773, 0.8268]]}}, "notes_on_the_results": {"notes": ["The lowest orders that were compared lie within 1 meV per magnetic atom of each other, so in this method the crystal would order only below about 10 K, if at all, unless other pairs of spins couple more strongly.", "Through its 8 O, Ca1 shares faces with 1 Ca and 1 Ta, edges with 2 Ca, 3 Gd and 2 Ta, and corners with 5 Ca, 3 Gd and 1 Ta. Through its 6 O, Ca2 shares faces with 1 Ca and 1 Gd, edges with 2 Ca and 1 Gd, and corners with 1 Ca (Ca–O–Ca 111°), 2 Gd and 6 Ta. Through its 7 O, Gd shares a face with 1 Ca, edges with 4 Ca and 3 Ta, and corners with 5 Ca, 2 Gd and 1 Ta. Through its 6 O, Ta shares a face with 1 Ca, edges with 2 Ca and 3 Gd, and corners with 7 Ca and 1 Gd.", "The formation energy is relative to fcc Ca, ferromagnetic hcp Gd, bcc Ta and O₂ molecules.", "Learned potentials relaxed some other structures of this formula and put them higher, and DFT didn't calculate them, so one may still be lower. The nearest is in space group P2_1/c, and is estimated to lie about 10 meV per atom higher.", "The relaxed crystal is itself among the listed phases, one built by analogy with a form of Ca₂NdTaO₆.", "The magnetic order is undecided, since the lowest states are too close to rank with confidence.", "The gap depends on the order: in r²SCAN and on the same k-points, another state, with opposed spins and no net moment, has a gap that is 0.11 eV wider.", "The band gap runs from the top of the valence bands at the zone-boundary point k = (0.5, 0, 0) in the majority spin to the bottom of the conduction bands at Γ in the other. The least direct gap within one spin lies at Γ. Here k is in the reciprocal axes of the conventional cell."]}, "run_times": {"relaxation_and_ground_state": ["The learned potential PET-OMat, first guess at the structure, which DFT may not use (20 atoms): 10 s on 4 vCPUs (AMD EPYC).", "r²SCAN single point, 6 runs (20 atoms, spin-polarised): from 28 s (24 k-points, light settings) to 44 s (36 k-points) on 4 vCPUs (Intel Xeon), summing to 3.5 min.", "r²SCAN single point, 12 runs (spin-polarised): from 15 s (40 atoms, 12 k-points, light settings) to 90 s (20 atoms, 150 k-points) on 16 vCPUs, summing to 7.2 min.", "r²SCAN relaxation (20 atoms, 36 k-points, spin-polarised, 6 steps): 34 s on 16 vCPUs (Intel Xeon).", "r²SCAN single point with band energies, 3 runs (20 atoms, spin-polarised): from 22 s (24 k-points, bands at 17 k-points) to 1.7 min (150 k-points, bands at 99 k-points) on 16 vCPUs (Intel Xeon), summing to 3.2 min.", "r²SCAN+SOC single point with band energies (20 atoms, 24 k-points, bands at 17 k-points): 41 s on 16 vCPUs (Intel Xeon).", "Together these used 3.4 vCPU-hours."]}}